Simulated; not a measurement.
{"formula": "Cr2VO5", "space_group": "I4_1/amd", "property": "effective masses", "method": {"name": "r²SCAN+U without spin–orbit coupling or phonons, as the bare bands' conductivity masses, averaged over each edge's carriers at 300 K", "program": "The DFT code and BoltzTraP2 26.3.1", "known_error": "We have no test on magnets, whose masses depend strongly on the functional and the U."}, "notes": ["A carrier's mass is the harmonic mean over directions.", "The distance to the next band is the least at one k-point, among the states within 0.1 eV of the edge.", "A density-of-states mass is that of one band with both spins which would hold as many carriers.", "The moments are held in their order, which a real crystal may have lost at 300 K. Another order, even of nearly the same energy, can halve or double a heavy mass.", "These masses can depend strongly on the U, and with the same U two codes differed by a quarter in one of our tests. Real carriers in such a crystal may hop as small polarons, which are left out.", "The remaining notes are on the crystal's structure and ground state.", "In our tests on oxides, the gap in r²SCAN with a U missed measured ones by 0.5 eV on average, and was about as often too wide as too narrow.", "r²SCAN+U can choose the wrong magnetic order, or give one to a crystal that really has none."], "caution": "Some of these results are doubtful; see the notes after them.", "structure": {"origin_choice": 2, "cell": {"a": 5.506, "c": 12.516}, "sites": [["Cr", "8c", 0, 0, 1], ["V", "4b", 0, 0.25, 0.375], ["O", "4a", 0, 0.75, 0.125], ["O", "16h", 0, 0.0191, 0.7013]], "relaxed_in": "r²SCAN+U (U = 1 eV on Cr and 1 eV on V)", "starting_structure": "a calculated one from the Alexandria database"}, "values": {"electron_mass_mₑ": 1.5, "electron_masses_by_direction_mₑ": {"in the ab plane": 1.4, "along c": 1.9}, "electron_density_of_states_mass_mₑ": 0.9, "effective_density_of_conduction_states_at_300_K_per_cm3": 2.2e+19, "conduction_bottom_at": "Γ", "distance_to_the_next_conduction_band_of_its_spin_eV": 0.18, "distance_to_the_conduction_bottom_of_the_other_spin_eV": 0.53, "hole_mass_mₑ": 1.1, "hole_masses_by_direction_mₑ": {"in the ab plane": 0.89, "along c": 1.8}, "hole_density_of_states_mass_mₑ": 0.67, "effective_density_of_valence_states_at_300_K_per_cm3": 1.4e+19, "valence_top_at": "Γ", "distance_to_the_next_valence_band_of_its_spin_eV": 0.98, "distance_to_the_valence_top_of_the_other_spin_eV": 2.62}, "ground_state": {"method": "r²SCAN+U", "program": "dft", "energy_above_hull_meV_per_atom": 84, "magnetic_order": "ferromagnetic"}, "notes_on_the_results": {"notes": ["The gap of these bands, 0.77 eV, is well under HSE06's, 2.46, but HSE06 can overstate the gaps of such compounds, so either may be the nearer.", "The remaining notes are on the crystal's structure and ground state.", "The gap depends on the magnetic order: on the k-points of the final runs in r²SCAN+U, an order with opposed spins at +12.9 meV per Cr or V atom has a gap about 0.4 eV wider than the given order's."]}, "run_times": {"this_property": ["r²SCAN+U single point with band energies, 5 runs (16 atoms, 200 k-points, spin-polarised): from 13 s (bands at 38 k-points) to 37 s (bands at 320 k-points) on 16 vCPUs (AMD EPYC), summing to 2.4 min.", "BoltzTraP2, band interpolation and Boltzmann transport (16 atoms, 6 bands, 463 irreducible k-points): 5 s on 4 vCPUs (AMD EPYC).", "Together these used 38 vCPU-minutes."]}}